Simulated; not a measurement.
{"formula": "MnIr2", "space_group": "Cm", "property": "Bader charges", "method": {"name": "r²SCAN, with Bader's analysis of the density", "program": "our DFT code", "known_error": "In our tests on over 100 crystals, our DFT code's and VASP's mean charges of an element differed by 0.01 e in the median, and by about 0.3 e at most, in perchlorates, where our DFT code's match a calculation with all the electrons."}, "notes": ["Sites are numbered by element in the order of the structure's list, and are given only where an element's atoms differ by 0.05 e or more.", "A Bader charge is not an oxidation state: in a salt it's usually smaller, and in an alloy it also counts how the atoms share the space.", "Our own script averages the atoms' charges, and gives any maximum of the density on a bond between two like atoms of a non-metal or metalloid to those atoms.", "Electrons between the atoms, as in an electride, count as an atom's unless the density has a maximum there.", "The values leave out spin–orbit coupling.", "The remaining notes are on the crystal's structure and ground state.", "r²SCAN can give a metal moments that are too large, or that the real one lacks, and can choose the wrong order.", "r²SCAN's large moments on Mn made several metals' volumes over 5% too large in our tests."], "caution": "The crystal's structure or ground state is in some doubt; see the notes after the results.", "structure": {"cell": {"a": 9.834, "b": 2.737, "c": 6.424, "beta": 103.56}, "sites": [["Mn", "2a", 0, 0, 0], ["Mn", "2a", 0.3246, 0, 0.6611], ["Ir", "2a", 0.0494, 0, 0.6126], ["Ir", "2a", 0.3836, 0, 0.2775], ["Ir", "2a", 0.6603, 0, 0.3284], ["Ir", "2a", 0.7216, 0, 0.9413]], "relaxed_in": "r²SCAN", "starting_structure": "a calculated one from the Alexandria database"}, "values": {"mean_charges_e": {"Mn": 0.85, "Ir": -0.42}, "charges_of_unlike_sites_e": {"Ir1": -0.47, "Ir2": -0.31, "Ir3": -0.36, "Ir4": -0.55}, "mean_basin_volumes_Å3": {"Mn": 10.0, "Ir": 16.0}}, "ground_state": {"method": "r²SCAN", "program": "our DFT code", "energy_above_hull_meV_per_atom": 46, "magnetic_order": "antiferromagnetic"}, "notes_on_the_results": {"notes": ["The remaining notes are on the crystal's structure and ground state.", "In its magnetic order, a distortion strains the crystal by up to 0.4% and shifts atoms by up to 0.03 Å, which is averaged out in the structure that is given."]}, "run_times": {"this_property": ["Our DFT code, r²SCAN single point with Bader charges (12 atoms, 540 k-points, spin-polarised): 1.8 min on 16 vCPUs (AMD EPYC)."]}}